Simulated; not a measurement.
{"formula": "Sr2CaO3", "space_group": "P-3m1", "property": "band gap's change with temperature", "method": {"name": "the non-adiabatic theory of Allen, Heine and Cardona, with r²SCAN's electrons and harmonic phonons from displaced atoms in a supercell, and a learned potential's thermal expansion", "program": "VASP 6.6.1, with our DFT code for the Born charges, the electronic permittivity and the expansion's effect on the gap; UPET 0.3.1 for the learned potentials; phonopy 4.13.0 to test the phonons; and our own scripts for the force constants, the longest polar waves, Fröhlich's estimate and the expansion", "known_error": "In our tests on tetrahedral group IV, III–V and II–VI semiconductors, 12 slopes near 300 K were typically 12% off measurement, mostly too gentle, and 15 zero-point shifts 40% off (most against the values in Miglio et al., arXiv:2011.12765), mostly too large in size, but other crystals may err far more: in LiH the method missed nearly all of the gap's measured fall from 0 to 300 K."}, "notes": ["Each shift, and each change of the cell, is from the static crystal, whose atoms are at rest. A band edge's shift is positive upward in energy. The edges' wave vectors are the ground state's, and a real or warm crystal may order its valleys otherwise. Excitons, spin–orbit coupling and the phonons' anharmonicity are left out.", "The thermal expansion is by the quasi-harmonic approximation to first order, in the learned potential PET-OMAD, on a structure that the potential relaxed and DFT didn't. Its strains are put on the cell that is given, and DFT gives their effect on the gap.", "Such potentials' expansions are typically 10 to 20% off measurement, and sometimes far more, and they often err on which axis expands more.", "The phonons were calculated in one supercell, of 54 atoms and with one wave vector for its electrons, and interpolated to a mesh of 24×24×10, with a correction for longer polar waves.", "A broadening of the levels by 20 meV leaves the polar phonons' part of the slope unsure by about 20%, and usually too steep.", "Fröhlich's binding, αħω, is what the field of the polar phonons alone would give a carrier at its band edge, and is only for comparison. Its mass is the square of the mean of √m over directions and over the edge's bands, a polar phonon's energy from the edge.", "The gap at 300 K is the ground state's gap plus the shift, so it has that gap's error.", "The remaining notes are on the crystal's structure and ground state.", "The gap in r²SCAN is typically 20 to 30% too narrow, by our tests."], "caution": "Some of these results are doubtful; see the notes after them.", "structure": {"cell": {"a": 3.561, "c": 8.746}, "sites": [["Sr", "2d", "1/3", "2/3", 0.327], ["Ca", "1a", 0, 0, 0], ["O", "1b", 0, 0, 0.5], ["O", "2d", "1/3", "2/3", 0.8459]], "relaxed_in": "r²SCAN", "starting_structure": "a calculated one from the Open Quantum Materials Database"}, "values": {"slope_at_300_K_meV_per_K": -0.33, "zero_point_shift_meV": -360, "shift_at_300_K_meV": -394, "change_from_0_to_300_K_meV": -34, "band_gap_at_300_K_in_r²SCAN_eV": 3.45, "by_vibrations_at_a_fixed_lattice": {"slope_at_300_K_meV_per_K": -0.36, "zero_point_shift_meV": -366, "shift_at_300_K_meV": -406}, "by_thermal_expansion": {"slope_at_300_K_meV_per_K": 0.03, "zero_point_shift_meV": 6, "shift_at_300_K_meV": 13}, "valence_edge_at_a_fixed_lattice": {"at": "Γ", "slope_at_300_K_meV_per_K": 0.3, "zero_point_shift_meV": 234, "shift_at_300_K_meV": 273}, "conduction_edge_at_a_fixed_lattice": {"at": "M", "slope_at_300_K_meV_per_K": -0.06, "zero_point_shift_meV": -133, "shift_at_300_K_meV": -133}, "frohlich_coupling": {"hole": 4.2, "electron": 2.5}, "frohlich_binding_meV": {"hole": 262, "electron": 153}, "frohlich_mass_m_e": {"hole": 1.7, "electron": 0.57}, "mean_electronic_permittivity": 3.5, "mean_static_permittivity": 16.2, "mean_polar_phonon_meV": 62, "mean_phonon_meV": 30, "rms_displacement_along_one_axis_pm": {"O": {"0 K": 6.0, "300 K": 8.4}, "Ca": {"0 K": 4.7, "300 K": 7.9}, "Sr": {"0 K": 3.8, "300 K": 7.4}}, "volume_change_in_a_learned_potential_percent": {"0 K": 0.85, "300 K": 1.76}, "axes_change_at_300_K_in_a_learned_potential_percent": {"a": 0.48, "c": 0.79}}, "ground_state": {"method": "r²SCAN", "program": "our DFT code", "energy_above_hull_meV_per_atom": 25, "band_gap_eV": 3.85, "magnetic_order": "none"}, "notes_on_the_results": {"notes": ["A second learned potential, PET-MAD, gives its own expansion, likewise of a structure that it relaxed, which moves the gap by +4 meV at 0 K and +8 meV at 300 K, with a slope of +0.018 meV/K.", "Halving that mesh moves the shifts at 0 and 300 K by 20 and 29 meV, and the slope by 0.09 meV/K, so they are rough.", "In VASP's runs for the vibrations, the gap between the wave vectors of the ground state's edges is 3.85 eV before any shift."]}, "run_times": {"this_property": ["Our DFT code, r²SCAN single point, 8 runs (6 atoms): from 6 s (144 k-points) to 8 s (540 k-points) on 4 vCPUs (AMD EPYC), summing to 56 s.", "Our DFT code, r²SCAN DFPT permittivity and Born charges with their ground state (6 atoms, 144 k-points, further k-points of its own for the field's response): 14 s on 4 vCPUs (AMD EPYC).", "The learned potential PET-OMAD, relaxation, and quasi-harmonic phonons in supercells (6-atom unit cell): 86 s on 4 vCPUs (AMD EPYC).", "Our DFT code, r²SCAN single point with band energies, 7 runs (6 atoms, 144 k-points, bands at 51 k-points): 6 to 7 s each on 4 vCPUs (AMD EPYC), summing to 43 s.", "The learned potential PET-MAD, relaxation, and quasi-harmonic phonons in supercells (6-atom unit cell): 96 s on 4 vCPUs (AMD EPYC)."]}}